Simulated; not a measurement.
{"material": "amorphous Sn₀.₇La₀.₃O₁.₈₅ on 4H-SiC", "family": "amorphous insulators on GaN and silicon carbide", "design": {"channel": "4H-SiC", "host": "Sn", "guest": "La", "share": 0.3, "nitrogen": 0}, "what": "one cell of amorphous Sn₀.₇La₀.₃O₁.₈₅", "formula": "La12Sn28O74", "method": "Quenched from the melt with the learned potential PET-MAD, which also gave the vibrations, and relaxed with its cell in r²SCAN (our DFT code). The gap with vibrations is from one snapshot, so its difference from the gap at rest is noisy. A gap is at Γ. It passes over one filled level for every 20 anions, and up to as many empty ones that are spread over fewer than ten atoms. The optical permittivity is from r²SCAN in VASP.", "check_against_measurements": {"summary": "Barriers for holes were compared with 18 photoemission values from three groups, mostly of simple oxides on GaN. A change of insulator within one group's values was 0.63 eV off, against 1.03 eV for predicting no change, but among the metal oxides alone it was hardly better than predicting no change. Barriers for electrons failed the same check (1.6 eV off, no better than no change), and oxynitrides, the interface's own dipole and the other properties are unchecked.", "properties": {"barrier for holes": {"bar": "missed, with an error in a change of 0.63 eV, where 0.5 was allowed and predicting no change gives 1.03", "least_change_taken_as_resolved": "0.65 eV"}}, "failed": {"barrier for electrons": "an error in a change of 1.63 eV, against a bar of 0.50 and 1.60 for predicting no change"}}, "known_limit": "Against 12 measured cases on GaN and SiC, ten of this method's conduction edges were within about 0.8 eV, as often high as low. MgO's was about 3 eV too low, and that of an oxide of Al and Ti 1.5 eV too high. So a change in the barrier for electrons between insulators was no better than predicting none.", "caveats": ["By our own rule, a cell is partly crystallised if its cations' strongest Bragg peak is over half a perfect crystal's. Glassy ones have 0.15 to 0.4 of it, and some lie between.", "The hybrid's gaps of these glasses can miss those of real films by about 2 eV either way. Silica's is 9.9 eV against a measured 8.9 (Afanas'ev and Stesmans, 2000), and MgO's barriers on GaN are 2.3 eV for holes and 0.1 for electrons, against a measured 1.2 and 2.8 (Supardan and colleagues, 2019)."], "quench_ps": 14.1, "partly_crystallised": false, "density_g_cm3": 6.152, "optical_permittivity_zz": 3.932, "gap_ev": {"r2scan": 2.187, "hse06": 3.179, "dielectric_dependent_pbe0": 3.953, "dielectric_dependent_pbe0_with_vibrations": 3.611}, "cations": {"La": {"anions_around": 7.5, "median_bond_angstrom": 2.506}, "Sn": {"anions_around": 5.429, "median_bond_angstrom": 2.056}}, "largest_force_left_ev_angstrom": 0.031, "structure_from_learned_potential": {"lattice_angstrom": [[11.864, 0.0, 0.0], [0.0, 11.864, 0.0], [0.0, 0.0, 11.864]], "sites_fractional": [["Sn", 0.5874, 0.7305, 0.1988], ["La", 0.0314, 0.3014, 0.8062], ["La", 0.8456, 0.5841, 0.1946], ["La", 0.3499, 0.4838, 0.2802], ["Sn", 0.8118, 0.1887, 0.5619], ["O", 0.3008, 0.146, 0.5166], ["O", 0.4214, 0.7323, 0.146], ["O", 0.8614, 0.0422, 0.794], ["Sn", 0.2851, 0.4712, 0.859], ["O", 0.1262, 0.9707, 0.5431], ["O", 0.1612, 0.423, 0.2426], ["O", 0.3112, 0.8318, 0.9541], ["Sn", 0.3477, 0.8407, 0.2654], ["O", 0.8092, 0.2659, 0.7202], ["O", 0.6977, 0.6786, 0.337], ["O", 0.7228, 0.4237, 0.1171], ["O", 0.5214, 0.1232, 0.0613], ["O", 0.1937, 0.2218, 0.7208], ["O", 0.7362, 0.5828, 0.5822], ["La", 0.9222, 0.6379, 0.8189], ["O", 0.9878, 0.9482, 0.3065], ["Sn", 0.9703, 0.9699, 0.8979], ["La", 0.7542, 0.8954, 0.6864], ["Sn", 0.3944, 0.2282, 0.0481], ["O", 0.751, 0.7396, 0.8281], ["O", 0.8517, 0.8878, 0.0074], ["Sn", 0.5296, 0.817, 0.509], ["O", 0.6829, 0.8822, 0.4852], ["O", 0.7676, 0.1115, 0.1825], ["La", 0.5816, 0.0304, 0.2237], ["O", 0.3323, 0.6451, 0.8232], ["Sn", 0.7314, 0.1416, 0.8287], ["Sn", 0.6382, 0.5576, 0.4486], ["O", 0.2271, 0.5384, 0.5153], ["O", 0.7102, 0.6866, 0.084], ["O", 0.3008, 0.9773, 0.371], ["O", 0.9356, 0.1999, 0.3596], ["Sn", 0.7812, 0.3986, 0.9551], ["O", 0.1365, 0.9242, 0.876], ["Sn", 0.5534, 0.1357, 0.5277], ["O", 0.9944, 0.6557, 0.6199], ["Sn", 0.0724, 0.51, 0.5948], ["O", 0.1446, 0.1741, 0.349], ["Sn", 0.0325, 0.0703, 0.4289], ["Sn", 0.517, 0.3237, 0.7839], ["O", 0.4887, 0.1455, 0.3635], ["O", 0.503, 0.642, 0.4977], ["O", 0.0979, 0.6631, 0.9025], ["O", 0.3004, 0.5518, 0.0231], ["Sn", 0.8042, 0.8141, 0.3973], ["Sn", 0.5606, 0.4612, 0.0737], ["O", 0.6331, 0.4212, 0.3646], ["O", 0.3092, 0.1017, 0.9445], ["O", 0.5206, 0.569, 0.9533], ["O", 0.8963, 0.8738, 0.5281], ["O", 0.9162, 0.4958, 0.9963], ["Sn", 0.4033, 0.6894, 0.9835], ["O", 0.6682, 0.971, 0.8738], ["O", 0.0211, 0.6754, 0.1638], ["O", 0.3613, 0.8196, 0.5399], ["O", 0.9444, 0.4555, 0.696], ["O", 0.5141, 0.8334, 0.3279], ["O", 0.5322, 0.7812, 0.9062], ["O", 0.6974, 0.1538, 0.4372], ["O", 0.4833, 0.9855, 0.5472], ["O", 0.5663, 0.169, 0.8316], ["O", 0.582, 0.7907, 0.6665], ["O", 0.3862, 0.3249, 0.9094], ["Sn", 0.0389, 0.8234, 0.6005], ["Sn", 0.2619, 0.6962, 0.5023], ["Sn", 0.8716, 0.9851, 0.1613], ["O", 0.9189, 0.7047, 0.3513], ["O", 0.3137, 0.9834, 0.7224], ["O", 0.3872, 0.963, 0.1566], ["O", 0.9224, 0.4156, 0.2687], ["O", 0.4776, 0.2462, 0.6267], ["O", 0.9613, 0.8431, 0.7572], ["La", 0.5772, 0.6222, 0.7587], ["Sn", 0.2093, 0.0814, 0.8065], ["Sn", 0.305, 0.9835, 0.5495], ["Sn", 0.7781, 0.4305, 0.6583], ["O", 0.3087, 0.6883, 0.3402], ["O", 0.334, 0.3315, 0.3875], ["O", 0.7664, 0.5037, 0.8199], ["O", 0.0785, 0.3706, 0.5002], ["O", 0.447, 0.3606, 0.1434], ["O", 0.6903, 0.0935, 0.6469], ["O", 0.5406, 0.5638, 0.2085], ["O", 0.1171, 0.7664, 0.4485], ["O", 0.1679, 0.4535, 0.7226], ["O", 0.1885, 0.766, 0.6643], ["Sn", 0.32, 0.1646, 0.345], ["La", 0.2065, 0.0036, 0.0904], ["La", 0.295, 0.3335, 0.5867], ["Sn", 0.0583, 0.7804, 0.2892], ["O", 0.9535, 0.1076, 0.5721], ["O", 0.6112, 0.4241, 0.683], ["O", 0.6121, 0.3681, 0.9331], ["O", 0.0077, 0.0152, 0.0698], ["O", 0.6028, 0.8798, 0.0978], ["O", 0.1535, 0.3904, 0.9328], ["O", 0.768, 0.8847, 0.2503], ["La", 0.1062, 0.5235, 0.0699], ["La", 0.4766, 0.9793, 0.9194], ["O", 0.0618, 0.1199, 0.8788], ["O", 0.8073, 0.3494, 0.5103], ["La", 0.7624, 0.2912, 0.2953], ["Sn", 0.0542, 0.3312, 0.3373], ["Sn", 0.6955, 0.8186, 0.9669], ["Sn", 0.2065, 0.7691, 0.8343], ["O", 0.8277, 0.2396, 0.9374], ["O", 0.2909, 0.1781, 0.1733], ["O", 0.187, 0.8403, 0.2032], ["O", 0.402, 0.4444, 0.7365]]}, "structure_after_r2scan": {"lattice_angstrom": [[12.28, -0.122, -0.023], [-0.122, 11.824, -0.054], [-0.023, -0.054, 11.479]], "sites_fractional": [["Sn", 0.5822, 0.7297, 0.2028], ["La", 0.0358, 0.3087, 0.812], ["La", 0.8365, 0.5832, 0.2122], ["La", 0.3464, 0.4926, 0.2641], ["Sn", 0.8059, 0.1798, 0.5697], ["O", 0.2979, 0.1459, 0.5198], ["O", 0.4222, 0.7214, 0.1501], ["O", 0.8481, 0.038, 0.7969], ["Sn", 0.2889, 0.4623, 0.8643], ["O", 0.1232, 0.9734, 0.5431], ["O", 0.1678, 0.4215, 0.237], ["O", 0.3122, 0.8248, 0.954], ["Sn", 0.3461, 0.8386, 0.2608], ["O", 0.798, 0.2661, 0.7284], ["O", 0.6954, 0.7009, 0.3384], ["O", 0.7303, 0.4276, 0.1094], ["O", 0.5224, 0.1229, 0.0686], ["O", 0.2064, 0.2316, 0.7314], ["O", 0.7405, 0.5861, 0.588], ["La", 0.9195, 0.6353, 0.8168], ["O", 0.9991, 0.9547, 0.2947], ["Sn", 0.9694, 0.9725, 0.8906], ["La", 0.7515, 0.8886, 0.6908], ["Sn", 0.4002, 0.2251, 0.0496], ["O", 0.7507, 0.7381, 0.834], ["O", 0.85, 0.896, 0.0123], ["Sn", 0.5253, 0.8185, 0.5117], ["O", 0.678, 0.887, 0.4901], ["O", 0.7667, 0.1229, 0.1756], ["La", 0.5922, 0.0367, 0.2331], ["O", 0.3173, 0.6371, 0.8258], ["Sn", 0.7189, 0.1318, 0.8386], ["Sn", 0.6474, 0.5711, 0.446], ["O", 0.2186, 0.5423, 0.5173], ["O", 0.7064, 0.6864, 0.0893], ["O", 0.2985, 0.9743, 0.3675], ["O", 0.9483, 0.1938, 0.337], ["Sn", 0.7819, 0.3863, 0.9461], ["O", 0.1337, 0.9227, 0.8911], ["Sn", 0.5539, 0.1328, 0.5306], ["O", 0.9951, 0.6551, 0.6181], ["Sn", 0.0706, 0.5081, 0.5948], ["O", 0.1509, 0.1752, 0.3474], ["Sn", 0.0373, 0.0739, 0.4268], ["Sn", 0.5171, 0.3214, 0.7808], ["O", 0.4856, 0.146, 0.3654], ["O", 0.5115, 0.6385, 0.493], ["O", 0.0897, 0.6606, 0.9051], ["O", 0.2973, 0.5459, 0.0351], ["Sn", 0.8004, 0.8304, 0.398], ["Sn", 0.5702, 0.4597, 0.0753], ["O", 0.7202, 0.4688, 0.3453], ["O", 0.3054, 0.0989, 0.9495], ["O", 0.5099, 0.5589, 0.9548], ["O", 0.8942, 0.8788, 0.5328], ["O", 0.9338, 0.4563, 0.9616], ["Sn", 0.3994, 0.6817, 0.9811], ["O", 0.6588, 0.9674, 0.8827], ["O", 0.0121, 0.6675, 0.1635], ["O", 0.3605, 0.8156, 0.5455], ["O", 0.9414, 0.4531, 0.6916], ["O", 0.5075, 0.836, 0.3306], ["O", 0.5322, 0.7734, 0.9144], ["O", 0.6932, 0.1527, 0.4338], ["O", 0.4782, 0.985, 0.5485], ["O", 0.5605, 0.1654, 0.8306], ["O", 0.5796, 0.7872, 0.6704], ["O", 0.3907, 0.3213, 0.9096], ["Sn", 0.0354, 0.8252, 0.5983], ["Sn", 0.2511, 0.7011, 0.5047], ["Sn", 0.8759, 0.0048, 0.1577], ["O", 0.9111, 0.723, 0.3482], ["O", 0.3059, 0.9806, 0.7233], ["O", 0.3824, 0.958, 0.1455], ["O", 0.9407, 0.4137, 0.2489], ["O", 0.4751, 0.2459, 0.6222], ["O", 0.9604, 0.8443, 0.7597], ["La", 0.5858, 0.6161, 0.7623], ["Sn", 0.2097, 0.0838, 0.806], ["Sn", 0.3041, 0.9816, 0.5478], ["Sn", 0.7772, 0.4277, 0.6547], ["O", 0.3067, 0.6889, 0.342], ["O", 0.3395, 0.3394, 0.3847], ["O", 0.7647, 0.5041, 0.8197], ["O", 0.0783, 0.3685, 0.4957], ["O", 0.4587, 0.3586, 0.146], ["O", 0.6843, 0.0873, 0.6499], ["O", 0.5471, 0.5594, 0.2205], ["O", 0.112, 0.7662, 0.4439], ["O", 0.1633, 0.4536, 0.727], ["O", 0.1813, 0.7711, 0.6657], ["Sn", 0.3235, 0.1711, 0.3474], ["La", 0.1996, 0.0073, 0.1004], ["La", 0.2938, 0.3387, 0.5872], ["Sn", 0.0528, 0.7842, 0.2814], ["O", 0.9486, 0.1121, 0.5655], ["O", 0.6136, 0.4197, 0.6743], ["O", 0.6144, 0.3686, 0.9278], ["O", 0.0045, 0.0391, 0.0596], ["O", 0.6016, 0.8785, 0.1089], ["O", 0.1649, 0.3779, 0.9412], ["O", 0.7737, 0.9163, 0.258], ["La", 0.0959, 0.5149, 0.0694], ["La", 0.4679, 0.9688, 0.9346], ["O", 0.0544, 0.1137, 0.8413], ["O", 0.8105, 0.3375, 0.5084], ["La", 0.7838, 0.2911, 0.292], ["Sn", 0.0622, 0.3281, 0.3273], ["Sn", 0.6952, 0.8207, 0.9751], ["Sn", 0.1995, 0.7668, 0.8413], ["O", 0.8094, 0.2238, 0.9537], ["O", 0.2949, 0.1805, 0.1739], ["O", 0.1862, 0.8328, 0.1976], ["O", 0.4038, 0.4436, 0.7361]]}, "run_times": ["r²SCAN and HSE06 on the channel's crystal in our DFT code (8 atoms): 8 s on 16 vCPUs (Intel Xeon).", "melt, quench and vibrations of the glass with PET-MAD, 6 runs (114 atoms): 973 to 2,774 s each on 4 vCPUs (AMD EPYC, Intel Xeon).", "r²SCAN relaxation of the glass in our DFT code, 6 runs (114 atoms): 178 to 932 s each on 16 vCPUs (AMD EPYC, Intel Xeon).", "levels of the glass in our DFT code, once with HSE06 and twice with dielectric-dependent PBE0, 6 runs (114 atoms): 423 to 770 s each on 16 vCPUs (AMD EPYC, Intel Xeon).", "melt and quench of the insulator on the channel with PET-MAD, 10 runs (277 atoms): 722 to 1,480 s each on 16 vCPUs (AMD EPYC, Intel Xeon).", "r²SCAN relaxation of the stack in our DFT code, 10 runs (373 atoms): 192 to 1,223 s each on 16 vCPUs (AMD EPYC, Intel Xeon)."]}